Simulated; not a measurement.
{"series": "Mn adatoms on metals' bcc (100) faces", "what_changes": "the substrate's metal", "about": "These values are gathered from the members' own records, and the series may have further members that aren't given here. A pair of members is compared in the methods that have both. The methods disagree on it if two put it in opposite orders, each by more than any stated margin, and it's otherwise too close to tell if one is within that margin. Signs are counted likewise. A percentage is null where the mean size is within the margin. Agreement between methods doesn't show that they're right.", "quantities": [{"quantity": "barrier for hopping, in the easiest direction, in eV", "methods_and_checks": ["Plane-wave PAW in the DFT code. Sites and paths were searched on a learned potential that was corrected to each member's first method, and were converged in every semilocal one, while any hybrid's values are single points. A barrier for hopping is the highest saddle on the lowest route that was found from the adatom's lowest site to a copy of it, less that site's energy. On flat faces, mostly of metals, r²SCAN+rVV10's barriers have a median error of 26% against 87 measurements, which misses our mark of 20%."], "members": [{"member": "Fe(100)", "note": "Its own record lists a doubt.", "RPBE": 0.134, "r²SCAN+rVV10": 0.407}, {"member": "Nb(100)", "note": "Its own record lists a doubt.", "r²SCAN+rVV10": 0.86, "PBEsol": 1.115, "RPBE": 0.933}, {"member": "Ta(100)", "note": "Its own record lists a doubt.", "r²SCAN+rVV10": 1.099, "PBEsol": 1.238, "RPBE": 1.072}], "agreement": {"margin": 0.02, "r²SCAN+rVV10 against RPBE": {"on_each_member's_sign": {"agree": 3, "disagree": 0}, "on_each_pair's_order": {"agree": 3, "disagree": 0}, "mean_difference": 0.0757, "mean_absolute_difference_as_percent_of_the_mean_size": 17.4, "mean_absolute_difference_in_changes_between_members_as_percent_of_their_mean_size": 36.9}, "PBEsol against RPBE": {"on_each_member's_sign": {"agree": 2, "disagree": 0}, "on_each_pair's_order": {"agree": 1, "disagree": 0}, "mean_difference": 0.174, "mean_absolute_difference_as_percent_of_the_mean_size": 17.4, "mean_absolute_difference_in_changes_between_members_as_percent_of_their_mean_size": 11.5}}}, {"quantity": "barrier for exchange with a surface atom, in eV", "methods_and_checks": ["Plane-wave PAW in the DFT code. Sites and paths were searched on a learned potential that was corrected to each member's first method, and were converged in every semilocal one, while any hybrid's values are single points. In an exchange the adatom takes a surface atom's place, and that atom becomes the adatom. On flat faces, mostly of metals, r²SCAN+rVV10's barriers have a median error of 26% against 87 measurements, which misses our mark of 20%."], "members": [{"member": "Fe(100)", "note": "Its own record lists a doubt.", "RPBE": 0.377, "r²SCAN+rVV10": 0.84}, {"member": "Nb(100)", "note": "Its own record lists a doubt.", "PBEsol": 1.6}, {"member": "Mo(100)", "note": "Its own record lists a doubt, and the adatom is only metastable on the surface.", "PBEsol": 1.187, "RPBE": 1.193}]}, {"quantity": "adsorption energy, in eV", "methods_and_checks": ["Plane-wave PAW in the DFT code. Sites and paths were searched on a learned potential that was corrected to each member's first method, and were converged in every semilocal one, while any hybrid's values are single points. An adsorption energy is from the clean slab and the free atom, and is negative where the atom binds. Against 26 measured adsorption energies of metal atoms, nearly all on metals, r²SCAN+rVV10's median error is 26% (0.53 eV; always guessing the measured median gives 15%), and it binds too strongly in 21. That misses our mark of 10%."], "members": [{"member": "Fe(100)", "note": "Its own record lists a doubt.", "RPBE": -2.382, "r²SCAN+rVV10": -2.666}, {"member": "Nb(100)", "note": "Its own record lists a doubt.", "r²SCAN+rVV10": -3.355, "PBEsol": -4.534, "RPBE": -3.196}, {"member": "Mo(100)", "note": "Its own record lists a doubt, and the adatom is only metastable on the surface.", "PBEsol": -4.298, "r²SCAN+rVV10": -3.634, "RPBE": -3.153}, {"member": "Ta(100)", "note": "Its own record lists a doubt.", "r²SCAN+rVV10": -3.351, "PBEsol": -4.5, "RPBE": -3.169}, {"member": "W(100)", "note": "Its own record lists a doubt.", "r²SCAN+rVV10": -3.813, "PBEsol": -4.489, "RPBE": -3.345}], "agreement": {"margin": 0.02, "all methods": {"on_each_member's_sign": {"agree": 5, "disagree": 0}, "on_each_pair's_order": {"agree": 5, "disagree": 3, "too_close_to_tell": 2}}, "r²SCAN+rVV10 against RPBE": {"on_each_member's_sign": {"agree": 5, "disagree": 0}, "on_each_pair's_order": {"agree": 7, "disagree": 1, "too_close_to_tell": 2}, "mean_difference": -0.315, "mean_absolute_difference_as_percent_of_the_mean_size": 10.3, "mean_absolute_difference_in_changes_between_members_as_percent_of_their_mean_size": 47.2}, "PBEsol against RPBE": {"on_each_member's_sign": {"agree": 4, "disagree": 0}, "on_each_pair's_order": {"agree": 3, "disagree": 1, "too_close_to_tell": 2}, "mean_difference": -1.24, "mean_absolute_difference_as_percent_of_the_mean_size": 38.5, "mean_absolute_difference_in_changes_between_members_as_percent_of_their_mean_size": 127.4}}}, {"quantity": "barrier for hopping, in any other direction, in eV", "methods_and_checks": ["Plane-wave PAW in the DFT code. Sites and paths were searched on a learned potential that was corrected to each member's first method, and were converged in every semilocal one, while any hybrid's values are single points. A barrier for hopping is the highest saddle on the lowest route that was found from the adatom's lowest site to a copy of it, less that site's energy. On flat faces, mostly of metals, r²SCAN+rVV10's barriers have a median error of 26% against 87 measurements, which misses our mark of 20%."], "members": [{"member": "Mo(100)", "note": "Its own record lists a doubt, and the adatom is only metastable on the surface.", "PBEsol": 0.856, "RPBE": 0.84}, {"member": "W(100)", "note": "Its own record lists a doubt.", "r²SCAN+rVV10": 0.954}]}]}